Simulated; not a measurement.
{"film": "amorphous In–Zn oxide (In:Zn = 1:1)", "defect": "one added H", "method": "Plane-wave PAW DFT in VASP 6.6.1, with the potentials In_d, Ga_d_GW, Zn, O and H, at 450 eV, in a periodic amorphous cell of about 72 metal atoms, made self-consistent at the one k-point (¼, ¼, ¼). Each run begins with a rough one in PBEsol, which in a charged cell gives a BRMIX warning, as it starts from neutral atoms. Every run is a single point at a structure that r²SCAN relaxed in our DFT code, in a cell that a learned potential had quenched. A defect's structure is a minimum from a search about one site. It needn't be the lowest there, nor its charge the stable one. The cell has one defect for about 100 O, and a uniform background cancels any charge. Its O are matched to the perfect film's by the least movement, which also names any vacant site, and a distance from the defect is from the nearest of that site and its H. r²SCAN and LAK are meta-GGAs, and HSE06 is a screened hybrid. A shift is a core electron's binding energy, as XPS sees it, less its element's mean in the perfect cell. An initial-state shift has no hole, and is that of the depth of r²SCAN's 1s level, for the metals too. A shift with the hole comes from the cost in total energy of taking an electron from one atom's O 1s, In 3d, Ga 2p or Zn 2p shell and out of the cell, while the valence electrons relax, without spin, and the atoms and the other core electrons are held. That cost less the 1s level's depth is set against its mean over eight O, or two atoms of that metal, drawn at random from the perfect cell, and the difference is added to the initial-state shift. A defect's cell is aligned with the perfect one on the levels of the half of the atoms that lie furthest from the defect. The atoms described are any hydroxyl's O, the nearest metal to any H on metal and, where electrons are trapped, the nearby metal or pair of metals whose spheres gain most s electrons in r²SCAN. Beside an H, those must also match the metals that hold the electrons in our DFT code. If that leaves no O or no metal, the most changed one is added, which is that within 4 Å whose 1s level the defect moves most, up or down. In, Ga and Zn count as bonded to O within 2.65, 2.35 and 2.5 Å, and to H within 2.45, 2.2 and 2.25, and H to O within 1.3.", "film's_making": "The film is modelled by 7 cubic, periodic and stoichiometric cells of 162 atoms, with no surface and no hydrogen of their own. A learned potential cooled each from a melt, at 10 K/ps from 1,900 to 700 K, at no pressure. 5 more of this film's cells were dropped for beginning to crystallise. r²SCAN relaxed the cells to zero pressure, though a cube keeps a shear stress of about 1 GPa, and aged them: it put a vacancy (neutral, and +2) or a proton at each O, or a hydride beside each metal atom, relaxed, undid that and relaxed again, and kept any form that was over 0.04 eV lower with no O–O or metal–metal bond. A wider search can still find lower ones. A sputtered or ALD film isn't made so, and its structure may differ.", "known_errors": "An initial-state shift can have the wrong sign beside a defect: in our first 450 or so defects, r²SCAN's hole added 0.4 to 1.0 eV at a hydroxyl, and took 0.3 to 1.0 eV from a metal with trapped electrons, 0.2 ± 0.1 from a hydride's metal and 0.1 ± 0.2 from an O beside a vacancy. Beside a charged defect that was alone, with no free carriers, the shifts would be roughly 0.2 eV higher for each positive charge and lower for each negative one, which can be 100% of them, and that isn't added. The few drawn atoms leave the zero of the shifts with a hole unsure by about 0.04 eV, or 8% of a shift of 0.5 eV. In five defects' cells, a cutoff of 600 eV or four k-points moved r²SCAN's shifts by at most 0.01 eV, or 2% of their mean size. Between gases, such shifts were within about 5% of those of PySCF with all electrons, though each metal had only two or three gases. No larger cell was tried, and no second code has repeated a film.", "lab_check": "Against hydroxyls' measured O 1s shifts in eight crystalline hydroxides and oxyhydroxides, r²SCAN's were 14% (0.16 eV) off on average, mostly too small, which passes our bar of 25%. LAK's and HSE06's were 12% off. In amorphous InGaZnO₄, ZnGa₂O₄ and ZnAl₂O₄, seven separations of O 1s from a metal's line, less the same in that metal's own oxide, were 92% (0.23 eV) off in r²SCAN, which misses that bar, though the sources themselves scatter by 0.1 to 0.3 eV. The shifts of metal–metal bonds in GaSe and InSe had the right sign and were 33% too small, but are too few for a test. No shift at a vacancy or a hydride was checked.", "series": "XPS shifts: added H atoms in amorphous In–Zn oxide (In:Zn = 1:1)", "cell": {"name": "cell 7, site 131", "atoms_with_no_defect": "In36 Zn36 O90", "side_Å": 12.81, "film's_density_g/cm³": 6.32}, "charge": "−1", "hydrogen_is": "H on metal", "atoms_within_4_Å_of_the_defect_or_described_below,_by_their_numbers_in_this_cell,_xyz_in_Å": "H 162: 0.00 0.00 0.00; Zn 48: 0.16 1.57 -0.28; Zn 40: 0.57 -0.47 1.47; O 146: -1.70 -1.82 -0.28; O 72: 1.19 1.47 -1.94; O 131: 1.43 -2.20 1.10; O 121: -1.02 -1.25 2.40; O 81: -1.62 1.59 1.82; In 30: -2.61 -0.36 1.26; In 28: 0.20 -2.88 -0.51; O 152: -1.69 2.25 -0.98; O 125: -1.11 -0.47 -2.74; O 154: 1.50 0.88 2.48; In 29: 1.04 -0.40 -2.95; O 135: 3.21 0.46 -0.19; O 100: 1.91 -2.02 -1.72; O 91: 0.62 3.43 0.11; In 35: -2.88 0.76 -2.04; Zn 64: 0.07 2.02 3.00; Zn 63: -1.98 -2.20 -2.27; In 24: 3.46 -1.60 -0.36; Zn 38: -2.37 3.09 0.89", "about_this_form": ["This form came from a search for H on metal, which usually isn't the lowest at this charge: in r²SCAN a hydroxyl beside a metal–metal bond is often lower.", "The film doesn't go back once this defect is undone, so its changes include a lasting rearrangement."], "atoms": [{"line": "O 1s of atom 154", "is": "the most changed O within 4 Å", "neighbours_(and_how_many_O_each_metal_has)": "Zn at 1.90 Å (4 O), Zn at 1.92 Å (3 O), In at 2.22 Å (5 O), Zn at 2.27 Å (5 O)", "from_the_defect_Å": 3.02, "in_the_perfect_film": "Zn at 1.93 Å (4 O), Zn at 1.94 Å (4 O), Zn at 1.99 Å (4 O), In at 2.15 Å (4 O)", "moved_from_there_Å": 1.14, "initial-state_shift_in_r²SCAN_eV": -0.17, "of_which_the_change_from_the_perfect_film_eV": -0.92, "shift_with_the_hole_eV": {"r²SCAN": -0.12, "LAK": -0.13, "HSE06": -0.16}}, {"line": "Zn 2p of atom 48", "is": "the nearest metal to an H on metal", "neighbours": "O at 1.95, 1.95 and 2.08 Å; H at 1.61 Å; nearest metal Zn at 2.72 Å", "from_the_defect_Å": 1.61, "in_the_perfect_film": "O at 1.93, 1.98, 1.99 and 2.04 Å; nearest metal Zn at 2.86 Å", "moved_from_there_Å": 0.17, "initial-state_shift_in_r²SCAN_eV": 0.44, "of_which_the_change_from_the_perfect_film_eV": 0.37, "shift_with_the_hole_eV": {"r²SCAN": 0.13, "LAK": 0.1, "HSE06": 0.11}}], "other_atoms_within_4_Å": {"columns": "the atom (and its neighbours), its distance from the defect in Å, its initial-state shift in r²SCAN, and the change in that from the perfect film, in eV", "rows": ["Zn 40 (3 O and 1 H, was 4 O) 1.64 0.49 0.29", "O 146 (In2Zn2) 2.50 -0.76 -0.43", "O 72 (In2Zn2) 2.71 -0.41 -0.29", "O 131 (In3Zn) 2.84 0.08 -0.08", "O 121 (In3Zn) 2.89 0.21 -0.04", "O 81 (InZn3) 2.91 0.06 -0.04", "In 30 (6 O) 2.92 0.16 -0.06", "In 28 (6 O) 2.93 0.06 0.08", "O 152 (In2Zn2) 2.97 0.18 -0.11", "O 125 (In2Zn2) 3.00 -0.16 -0.05", "In 29 (6 O) 3.16 -0.33 -0.08", "O 135 (In3) 3.25 -0.16 -0.04", "O 100 (In4) 3.27 0.28 -0.10", "O 91 (In2Zn) 3.49 -0.21 0.17", "In 35 (5 O) 3.61 0.36 -0.08", "Zn 64 (4 O) 3.61 0.04 -0.31", "Zn 63 (4 O) 3.73 -0.18 -0.15", "In 24 (6 O) 3.83 0.17 0.04", "Zn 38 (4 O) 3.99 0.01 -0.06"]}, "initial-state_shifts_in_r²SCAN_of_the_cell's_90_O": {"mean_change_from_the_perfect_film_of_the_11_within_4_Å_eV": -0.18, "greatest_eV": {"here": 0.62, "at_the_same_sites_in_the_perfect_film": 0.75}, "number_over_+0.8_eV": {"here": 0, "at_the_same_sites_in_the_perfect_film": 0}}, "rough_addition_to_the_shifts_beside_the_defect_if_it_were_alone,_with_no_background_or_free_carriers,_as_a_point_charge_in_the_film's_calculated_static_permittivity_eV": -0.18, "mean_seconds_for_one_hole_on_16_vCPUs,_with_the_last_two_starting_from_r²SCAN's_orbitals": {"the start in PBEsol": 178, "r²SCAN": 456, "LAK": 546, "HSE06": 1932}, "run_times": ["r²SCAN ground state, with core levels and field gradients, in VASP, 2 runs (162 to 163 atoms): 498 to 746 s each on 16 vCPUs (AMD EPYC, Intel Xeon).", "single points with a core hole in r²SCAN, then LAK, then HSE06, in VASP, 2 runs (163 atoms): 2,805 to 3,424 s each on 16 vCPUs (AMD EPYC).", "LAK ground state, with core levels and field gradients, in VASP (163 atoms): 927 s on 16 vCPUs (AMD EPYC).", "HSE06 ground state, with core levels and field gradients, in VASP (163 atoms): 2,165 s on 16 vCPUs (AMD EPYC)."]}